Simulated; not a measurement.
{"formula": "LiTlSnSe2", "space_group": "C2/m", "property": "spin–orbit splittings at the band edges", "method": {"name": "r²SCAN with spin–orbit coupling", "program": "dft", "known_error": "In our tests on 11 semiconductors with no atom heavier than tellurium, r²SCAN's split-off energies were typically 5% under the measured ones (in Carrier and Wei, arXiv:cond-mat/0403409), while its gaps are usually too narrow, and its spin splittings have had only one test against measurement (Sakano et al., arXiv:1205.3005)."}, "notes": ["The bands, and so the gap, were made self-consistent with spin–orbit coupling, with no atom moved.", "The crystal has an inversion, which with time reversal keeps every level twofold, so no band's spins are split.", "Coordinates of k are in the reciprocal axes of the conventional cell.", "The remaining notes are on the crystal's structure and ground state.", "Without spin–orbit coupling, a narrow gap in r²SCAN+rVV10 of a compound of Sb, Te, Hg or Tl can be too wide as well as too narrow."], "values": {"r²SCAN_gap_without_the_coupling_eV": 0.73, "r²SCAN_gap_with_the_coupling_eV": 0.68, "valence_top_at": "near k = (0.13, 0, 0.23)", "conduction_bottom_at": "near k = (0.62, 0, −0.46)", "valence_spin_splitting_meV": 0, "valence_spin_splitting_coefficient_α_eV_Å": 0, "conduction_spin_splitting_meV": 0, "conduction_spin_splitting_coefficient_α_eV_Å": 0}, "structure": {"cell": {"a": 16.46, "b": 4.142, "c": 10.002, "beta": 127.75}, "sites": [["Li", "4i", 0.0687, 0, 0.1825], ["Tl", "4i", 0.1972, 0, 0.6523], ["Sn", "4i", 0.4158, 0, 0.2146], ["Se", "4i", 0.1337, 0, 0.0025], ["Se", "4i", 0.3826, 0, 0.6411]], "relaxed_in": "r²SCAN+rVV10", "starting_structure": "a calculated one from the Alexandria database"}, "ground_state": {"method": "r²SCAN+rVV10", "program": "dft", "energy_above_hull_meV_per_atom": 29, "magnetic_order": "none"}, "notes_on_the_results": {"notes": ["Without the coupling, neither edge is a threefold level that lies clear of the other bands, so no split-off energy is given."]}, "run_times": {"this_property": ["r²SCAN single point, 2 runs (10 atoms): 13 s (40 k-points) and 25 s (135 k-points) on 4 vCPUs (Intel Xeon).", "r²SCAN single point with band energies (10 atoms, 81 k-points, bands at 149 k-points): 15 s on 16 vCPUs (Intel Xeon).", "r²SCAN single point with band energies, 2 runs (10 atoms, 81 k-points): 30 s (bands at 30 k-points) and 34 s (bands at 49 k-points) on 4 vCPUs (Intel Xeon).", "r²SCAN+SOC single point with band energies (10 atoms, 60 k-points, with a search for the band edges over many further k-points): 14 s on 16 vCPUs (Intel Xeon).", "Together these used 15 vCPU-minutes."]}}